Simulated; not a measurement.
{"formula": "ZnTe", "space_group": "F-43m", "property": "a dopant's or impurity's charge states, levels and formation energy", "of": {"defect": "Pd on Zn's site"}, "series": ["Guests on Zn's site in ZnTe (F-43m)", "Pd on Zn's site in different crystals"], "results": {"r²SCAN+rVV10": {"method": {"name": "r²SCAN+rVV10 supercell at one k-point, searched from several starting structures in PBEsol, corrected for its size, and set against HSE06's band edges, with the energies of the states that are stable or nearly so from a larger supercell of 128 atoms", "program": "VASP 6.6.1 for the supercells and the alignment of the band edges, and our DFT code for the host's permittivities, gap in HSE06 and competing phases, with our own scripts for the search, the relaxations and the size correction", "known_error": "As it's run here, against 33 measured levels of 4d and 5d metals on a site (21 in Si or Ge), this method was 0.18 eV off on average, or 14% of the gap (35% at worst), and mostly too high, where guessing mid-gap is 26% off. Any that it didn't find in the gap (5) count as at its edge. That passed our mark. The tests of the method as it's run here weren't blind: the calculation, and our rules for which values count, were refined after results on those cases had been seen, though nothing was fitted to them. Formation energies were checked only for 8 interstitial 3d metals in Si, and were 0.43 eV (16%) from measured ones on average, and mostly too low.", "formation_energies": "They are VASP's, all raised by 0.01 eV, which is our DFT code's difference from it on single points at a charge of −1, each with its own elements. That is because VASP's PAW files here are lighter."}, "values": {"host_band_gap_in_HSE06_eV": 2.32, "stable_charges": [1, 0, -1, -2], "transition_levels": [{"charges": "+1/0", "above_valence_band_eV": 0.24, "below_conduction_band_eV": 2.08}, {"charges": "0/-1", "above_valence_band_eV": 0.91, "below_conduction_band_eV": 1.42}, {"charges": "-1/-2", "above_valence_band_eV": 1.61, "below_conduction_band_eV": 0.71}], "formation_energy_with_fermi_level_at_valence_band_top_eV": {"+2": 1.65, "+1": 1.21, "0": 1.45, "-1": 2.36, "-2": 3.97}, "formation_energy_with_fermi_level_in_mid_gap_eV": 1.2, "growth_for_these_energies": {"favours_the_defect": "most", "chemical_potentials_from_elements_at_0_K_eV": {"Pd": -0.45, "Zn": -0.77}, "in_equilibrium_with": ["solid PdTe₂ from the Materials Project", "solid Pd₃Te₂ from OQMD"]}, "unpaired_electrons": {"+1": null, "0": null, "-1": 1, "-2": 0}, "capture_of_a_carrier": {"charge_before": 0, "captures": "electron", "zero_phonon_line_eV": 1.42, "relaxation_energy_eV": 0.18, "mean_phonon_energy_meV": 16, "huang_rhys_factor": 11.6, "classical_barrier_to_nonradiative_capture_eV": 2.07, "emission_peak_if_radiative_eV": 1.23, "emission_width_at_300_K_eV": 0.23}}, "bader_charges": {"method": "Bader's partition of r²SCAN+rVV10's density in our DFT code, on VASP's structures and spins, in units of e. They are usually much smaller than formal charges.", "by_the_cell's_charge": {"+1": {"guest": -0.01, "atom_that_it_replaces": 0.6, "nearest_neighbours": [{"element": "Te", "count": 4, "mean_charge": -0.39, "in_the_perfect_crystal": -0.6}]}, "0": {"guest": -0.06, "atom_that_it_replaces": 0.6, "nearest_neighbours": [{"element": "Te", "count": 4, "mean_charge": -0.44, "in_the_perfect_crystal": -0.6}]}, "−1": {"guest": -0.17, "atom_that_it_replaces": 0.6, "nearest_neighbours": [{"element": "Te", "count": 4, "mean_charge": -0.48, "in_the_perfect_crystal": -0.6}]}, "−2": {"guest": -0.35, "atom_that_it_replaces": 0.6, "nearest_neighbours": [{"element": "Te", "count": 4, "mean_charge": -0.5, "in_the_perfect_crystal": -0.6}]}}}, "second_code": {"method": "Our DFT code repeated the stable states in r²SCAN+rVV10 as single points on VASP's structures and spins, with its own PAW files and its own energies of the elements. It then searched each for a lower electronic state, with the spin free and the atoms held. The structures, the band edges, any change in a larger supercell and any hydrogen-like estimate are taken from the first calculation, so those aren't checked.", "levels_above_valence_band": {"(+1/0)": {"VASP_eV": 0.24, "dft_eV": 0.24, "difference_as_percent_of_the_gap": 0.0}, "(0/−1)": {"VASP_eV": 0.91, "dft_eV": 0.9, "difference_as_percent_of_the_gap": -0.2}, "(−1/−2)": {"VASP_eV": 1.61, "dft_eV": 1.61, "difference_as_percent_of_the_gap": 0.0}}, "formation_energy_from_the_elements_in_mid_gap": {"VASP_eV": 1.5, "dft_eV": 1.52, "difference_as_percent": 0.7}, "search_by_charge": {"+1": "It found no state more than 0.05 eV lower.", "0": "It found no state more than 0.05 eV lower.", "−1": "It found no state more than 0.05 eV lower.", "−2": "It found no state more than 0.05 eV lower."}}, "g0w0": {"method": "Our DFT code ran G₀W₀ from r²SCAN, without spin–orbit coupling, on the host's own cell, with a k-mesh of 4×4×4, and on the defect's closed shells, with the supercell's 54 sites and one k-point. A closed shell's quasiparticle gives the level with the atoms held, and our own code corrects that for the cell's size, taking its charge as a point. VASP's energy of the relaxation that follows is added where an electron leaves, and subtracted where one arrives. A level that takes several electrons at once is the mean of its steps. These levels weren't converged in the cell's size or checked against measurements, and a d or f level can depend strongly on the functional from which G₀W₀ starts.", "host's_gap_eV": 2.53, "levels": {"(−1/−2)": {"r²SCAN+rVV10's_level_as_percent_of_HSE06's_gap": 69, "G₀W₀'s_level_above_its_valence_band_eV": 1.81, "as_percent_of_its_gap": 72, "steps": [{"from_charge": -2, "to_charge": -1, "G₀W₀'s_level_with_the_atoms_held_eV": 1.78, "r²SCAN+rVV10's_relaxation_energy_eV": 0.14, "change_in_a_larger_supercell_eV": -0.11}]}}}}, "HSE06": {"method": {"name": "HSE06 supercell at one k-point, with the atoms relaxed from where r²SCAN+rVV10 left them after a search in PBEsol, and corrected for its size, with r²SCAN+rVV10's changes of energy in a larger supercell of 128 atoms", "program": "Our DFT code, after the semilocal runs in VASP 6.6.1, with our own scripts for the search, the relaxations and the size correction", "known_error": "As it's run here, against 33 measured levels of 4d and 5d metals on a site (21 in Si or Ge), this method was 0.12 eV off on average, or 10% of the gap (32% at worst), and mostly too high, where guessing mid-gap is 26% off. Any that it didn't find in the gap (6) count as at its edge. That passed our mark. The tests of the method as it's run here weren't blind: the calculation, and our rules for which values count, were refined after results on those cases had been seen, though nothing was fitted to them."}, "values": {"host_band_gap_eV": 2.32, "stable_charges": [1, 0, -1, -2], "transition_levels": [{"charges": "+1/0", "above_valence_band_eV": 0.05, "below_conduction_band_eV": 2.27}, {"charges": "0/-1", "above_valence_band_eV": 0.77, "below_conduction_band_eV": 1.56}, {"charges": "-1/-2", "above_valence_band_eV": 1.61, "below_conduction_band_eV": 0.72}]}}, "DD-RSH-CAM": {"method": {"name": "DD-RSH-CAM supercell at one k-point, with the atoms relaxed from where r²SCAN+rVV10 left them after a search in PBEsol, and corrected for its size, with r²SCAN+rVV10's changes of energy in a larger supercell of 128 atoms", "program": "Our DFT code, after the semilocal runs in VASP 6.6.1, with our own scripts for the search, the relaxations and the size correction", "known_error": "As it's run here, against 31 measured levels of 4d and 5d metals on a site (21 in Si or Ge), this method was 0.17 eV off on average, or 13% of the gap (32% at worst), and mostly too high, where guessing mid-gap is 25% off. Any that it didn't find in the gap (6) count as at its edge. That passed our mark. It gave no value for 2 more. The tests of the method as it's run here weren't blind: the calculation, and our rules for which values count, were refined after results on those cases had been seen, though nothing was fitted to them."}, "values": {"host_band_gap_eV": 2.81, "stable_charges": [1, 0, -1, -2], "transition_levels": [{"charges": "+1/0", "above_valence_band_eV": 0.16, "below_conduction_band_eV": 2.65}, {"charges": "0/-1", "above_valence_band_eV": 0.92, "below_conduction_band_eV": 1.89}, {"charges": "-1/-2", "above_valence_band_eV": 1.92, "below_conduction_band_eV": 0.89}]}}}, "formation_energy_from_the_elements_in_mid_gap": {"about": "The guest comes from its element at 0 K, and any atom that it replaces returns to its own, so no compound limits their chemical potentials. The Fermi level is in the middle of HSE06's gap, and each method has its own lowest charge there. The elements have r²SCAN's structures and magnetic orders in each method, but for weak moments and moves worth under 0.05 eV, and any change that r²SCAN found in a larger supercell is added in each. Unless it's noted otherwise, the r²SCAN and rev-vdW-DF2 values are VASP's, shifted by our DFT code's difference from it on single points in r²SCAN. The HSE06 value comes from the same code and supercells as its levels, with no dispersion forces. The rev-vdW-DF2 value comes from single points in VASP on r²SCAN's structures and spins, at each charge within 0.5 eV of the lowest in r²SCAN. HSE06's and rev-vdW-DF2's formation energies haven't been checked against measurements. HSE06's value rests on elemental Pd, and a hybrid is poorly suited to a metal with partly filled d bands.", "r²SCAN+rVV10": {"program": "VASP, shifted towards our DFT code", "charge": -1, "energy_eV": 1.52}, "HSE06": {"program": "our DFT code", "charge": -1, "energy_eV": 1.22, "by_charge_with_fermi_level_at_valence_band_top_eV": {"+1": 1.55, "0": 1.61, "−1": 2.38, "−2": 3.98}}, "rev-vdW-DF2": {"program": "VASP, shifted towards our DFT code", "charge": -1, "energy_eV": 1.39}, "agreement": {"on_the_sign": "they agree", "spread_eV": 0.3, "spread_as_percent_of_the_mean_size": 22}}, "explaining_quantities": {"about": "These are for the first supercell, and the charges that came out stable, except those whose energy is only an estimate. Each functional relaxes from the last one's structure, and stops once it's predicted to gain under 8 meV more (16 in r²SCAN, after its first step), so distances may be a few hundredths of an Å off its own minimum, or still the last one's. One k-point can split bonds that should be equal, by as much as 6% for a soft centre in a narrow gap, and so a splitting of that size doesn't show a real distortion. A guest's move off its site may be false too. Orbitals are Kohn–Sham ones at the supercell's one k-point, which misses the band edges, and count from that functional's own valence-band top with no correction for the cell's charge, so they aren't transition levels. The nearest atoms needn't all be bonded.", "host_band_edges_on_r²SCAN+rVV10's_structure_with_the_mean_potentials_aligned": {"r²SCAN+rVV10": {"valence_band_top_eV": 0.0, "conduction_band_bottom_eV": 1.84}, "HSE06": {"valence_band_top_eV": -0.28, "conduction_band_bottom_eV": 2.05}}, "host_static_permittivity_in_r²SCAN_principal_values": [10.3, 10.3, 10.3], "r²SCAN+rVV10": {"moments_and_shares": "within VASP's atomic spheres", "nearest_atoms_of_the_replaced_atom_Å": {"Te": [2.63, 2.63, 2.64, 2.64]}, "by_charge": {"+1": {"is_settled": false, "nearest_atoms_Å": {"Te": [2.65, 2.65, 2.66, 2.66]}, "guest_off_its_site_Å": 0.08, "largest_move_of_a_host_atom_Å": 0.07, "the_cell's_moment_μB": 3, "moment_on_the_guest_μB": 0.82, "highest_filled_orbital": {"eV": 0.04, "percent_on_the_guest": 12}, "lowest_empty_orbital": {"eV": 0.02, "percent_on_the_guest": 47}}, "0": {"is_settled": false, "nearest_atoms_Å": {"Te": [2.63, 2.64, 2.68, 2.68]}, "guest_off_its_site_Å": 0.14, "largest_move_of_a_host_atom_Å": 0.14, "the_cell's_moment_μB": 2, "moment_on_the_guest_μB": 0.68, "highest_filled_orbital": {"eV": 0.12, "percent_on_the_guest": 18}, "lowest_empty_orbital": {"eV": 0.5, "percent_on_the_guest": 49}}, "-1": {"nearest_atoms_Å": {"Te": [2.63, 2.64, 2.65, 2.65]}, "guest_off_its_site_Å": 0.03, "largest_move_of_a_host_atom_Å": 0.09, "the_cell's_moment_μB": 1, "moment_on_the_guest_μB": 0.42, "highest_filled_orbital": {"eV": 0.56, "percent_on_the_guest": 54}, "lowest_empty_orbital": {"eV": 0.96, "percent_on_the_guest": 54}}, "-2": {"nearest_atoms_Å": {"Te": [2.6, 2.6, 2.63, 2.63]}, "guest_off_its_site_Å": 0.02, "largest_move_of_a_host_atom_Å": 0.09, "the_cell's_moment_μB": 0, "highest_filled_orbital": {"eV": 1.12, "percent_on_the_guest": 58}, "lowest_empty_orbital": {"eV": 2.62, "percent_on_the_guest": 0}}}}, "HSE06": {"moments_and_shares": "Hirshfeld's and Voronoi's, in our DFT code", "nearest_atoms_of_the_replaced_atom_Å": {"Te": [2.63, 2.63, 2.64, 2.64]}, "by_charge": {"+1": {"nearest_atoms_Å": {"Te": [2.62, 2.62, 2.63, 2.63]}, "guest_off_its_site_Å": 0.08, "largest_move_of_a_host_atom_Å": 0.06, "the_cell's_moment_μB": 3, "moment_on_the_guest_μB": 0.9, "highest_filled_orbital": {"eV": -0.04, "percent_on_the_guest": 6}, "lowest_empty_orbital": {"eV": 0.42, "percent_on_the_guest": 35}}, "0": {"nearest_atoms_Å": {"Te": [2.61, 2.62, 2.65, 2.65]}, "guest_off_its_site_Å": 0.16, "largest_move_of_a_host_atom_Å": 0.14, "the_cell's_moment_μB": 2, "moment_on_the_guest_μB": 0.77, "highest_filled_orbital": {"eV": 0.03, "percent_on_the_guest": 8}, "lowest_empty_orbital": {"eV": 0.95, "percent_on_the_guest": 39}}, "-1": {"nearest_atoms_Å": {"Te": [2.61, 2.61, 2.64, 2.64]}, "guest_off_its_site_Å": 0.03, "largest_move_of_a_host_atom_Å": 0.1, "the_cell's_moment_μB": 1, "moment_on_the_guest_μB": 0.51, "highest_filled_orbital": {"eV": 0.36, "percent_on_the_guest": 32}, "lowest_empty_orbital": {"eV": 1.56, "percent_on_the_guest": 47}}, "-2": {"nearest_atoms_Å": {"Te": [2.57, 2.58, 2.6, 2.6]}, "guest_off_its_site_Å": 0.01, "largest_move_of_a_host_atom_Å": 0.09, "the_cell's_moment_μB": 0, "highest_filled_orbital": {"eV": 1.0, "percent_on_the_guest": 40}, "lowest_empty_orbital": {"eV": 3.16, "percent_on_the_guest": 0}}}}, "DD-RSH-CAM": {"moments_and_shares": "Hirshfeld's and Voronoi's, in our DFT code", "nearest_atoms_of_the_replaced_atom_Å": {"Te": [2.63, 2.63, 2.64, 2.64]}, "by_charge": {"+1": {"nearest_atoms_Å": {"Te": [2.6, 2.6, 2.62, 2.62]}, "guest_off_its_site_Å": 0.09, "largest_move_of_a_host_atom_Å": 0.09, "the_cell's_moment_μB": 3, "moment_on_the_guest_μB": 0.94, "highest_filled_orbital": {"eV": -0.07, "percent_on_the_guest": 4}, "lowest_empty_orbital": {"eV": 0.83, "percent_on_the_guest": 36}}, "0": {"nearest_atoms_Å": {"Te": [2.61, 2.62, 2.64, 2.64]}, "guest_off_its_site_Å": 0.17, "largest_move_of_a_host_atom_Å": 0.15, "the_cell's_moment_μB": 2, "moment_on_the_guest_μB": 0.85, "highest_filled_orbital": {"eV": 0.0, "percent_on_the_guest": 5}, "lowest_empty_orbital": {"eV": 1.37, "percent_on_the_guest": 41}}, "-1": {"nearest_atoms_Å": {"Te": [2.62, 2.62, 2.65, 2.65]}, "guest_off_its_site_Å": 0.04, "largest_move_of_a_host_atom_Å": 0.1, "the_cell's_moment_μB": 1, "moment_on_the_guest_μB": 0.61, "highest_filled_orbital": {"eV": 0.31, "percent_on_the_guest": 27}, "lowest_empty_orbital": {"eV": 2.21, "percent_on_the_guest": 54}}, "-2": {"nearest_atoms_Å": {"Te": [2.57, 2.58, 2.61, 2.61]}, "guest_off_its_site_Å": 0.01, "largest_move_of_a_host_atom_Å": 0.09, "the_cell's_moment_μB": 0, "highest_filled_orbital": {"eV": 1.02, "percent_on_the_guest": 36}, "lowest_empty_orbital": {"eV": 3.56, "percent_on_the_guest": 0}}}}}, "structure": {"host": {"relaxed_in": "r²SCAN+rVV10", "relaxed_by": "our DFT code", "cell": {"a": 6.081}, "sites": [["Zn", "4a", 0, 0, 0], ["Te", "4c", 0.25, 0.25, 0.25]], "starting_structure": "a measured one from the Crystallography Open Database"}, "defect_in_r²SCAN+rVV10": {"supercell_vectors_Å": [[9.122, 0.0, -9.122], [0.0, 9.122, -9.122], [9.122, 9.122, 0.0]], "the_16_nearest_atoms_from_the_guest_by_charge_Å": {"+1, not settled": [["Te", 1.5, 1.59, 1.51], ["Te", -1.5, 1.59, -1.5], ["Te", 1.57, -1.47, -1.56], ["Te", -1.55, -1.47, 1.58], ["Zn", -3.05, -2.97, -0.01], ["Zn", -0.02, -2.97, -3.05], ["Zn", 3.06, -2.97, 0.03], ["Zn", 0.03, -2.97, 3.07], ["Zn", -3.04, 0.07, -3.04], ["Zn", 3.05, 0.07, 3.05], ["Zn", 3.07, 0.12, -3.06], ["Zn", -3.06, 0.12, 3.08], ["Zn", -3.03, 3.13, 0.03], ["Zn", 3.05, 3.13, -0.01], ["Zn", 0.04, 3.13, -3.04], ["Zn", -0.02, 3.13, 3.06]], "0, not settled": [["Te", -1.61, 1.32, -1.61], ["Te", 1.6, 1.34, 1.61], ["Te", -1.51, -1.63, 1.5], ["Te", 1.49, -1.63, -1.51], ["Zn", -3.04, 2.87, -0.02], ["Zn", -0.03, 2.88, -3.04], ["Zn", 3.04, 2.88, 0.03], ["Zn", 0.03, 2.88, 3.05], ["Zn", 3.04, -0.12, -3.04], ["Zn", -3.04, -0.12, 3.04], ["Zn", 3.03, -3.14, 0.0], ["Zn", 0.0, -3.14, 3.03], ["Zn", -3.03, -3.15, 0.0], ["Zn", 0.0, -3.15, -3.04], ["Zn", 3.09, -0.16, 3.1], ["Zn", -3.1, -0.17, -3.1]], "-1": [["Te", 1.47, -1.61, -1.47], ["Te", -1.47, -1.61, 1.49], ["Te", 1.54, 1.5, 1.55], ["Te", -1.54, 1.5, -1.54], ["Zn", 2.98, -0.06, -2.98], ["Zn", -2.98, -0.06, 3.0], ["Zn", 3.02, 3.01, 0.05], ["Zn", -3.02, 3.01, -0.04], ["Zn", -0.04, 3.02, -3.02], ["Zn", 0.04, 3.02, 3.03], ["Zn", -3.03, 0.02, -3.03], ["Zn", 3.03, 0.02, 3.04], ["Zn", -3.02, -3.08, 0.02], ["Zn", 3.03, -3.08, 0.0], ["Zn", 0.01, -3.08, -3.02], ["Zn", -0.01, -3.08, 3.04]], "-2": [["Te", 1.51, 1.49, 1.5], ["Te", -1.5, 1.49, -1.52], ["Te", -1.51, -1.52, 1.51], ["Te", 1.52, -1.52, -1.52], ["Zn", 0.08, 3.01, 3.0], ["Zn", -3.0, -3.01, 0.05], ["Zn", -0.05, -3.01, 3.0], ["Zn", -3.01, -0.06, 3.01], ["Zn", 3.02, 3.0, 0.06], ["Zn", -3.0, 3.02, -0.08], ["Zn", -0.06, 3.01, -3.02], ["Zn", 3.03, 0.07, 3.0], ["Zn", -3.0, 0.07, -3.03], ["Zn", 3.03, -3.01, -0.09], ["Zn", 0.08, -3.02, -3.03], ["Zn", 3.03, -0.07, -3.03]]}}}, "notes": {"on all the methods": ["Charges from +2 to −2 were calculated, in a supercell of 54 atoms whose images lie 12.9 Å apart. There, at one mean-value k-point, away from Γ, VASP relaxed 38 defect structures with PBEsol, and then, with r²SCAN+rVV10, the best at each charge that the defect held. A relaxation stops, often at its first step in the second functional, once it is predicted to gain under 4 meV more in the first or 8 meV in the second (16 after its first step), and that gain is counted. One that runs out of steps may have up to 50 meV left. The size correction (after Kumagai and Oba) uses a static permittivity of 10.3. Of the structures in PBEsol, 20 began from random distortions, at charges of +2, +1, 0, −1 and −2. Where PBEsol left other forms near the best there, the lowest few were relaxed in r²SCAN+rVV10 too. That stage found no clearly lower state that is counted.", "An electron that might trap itself beside it wasn't sought.", "Only the nearest neighbours are listed, so longer bonds may be left out.", "Every value leaves out spin–orbit coupling, which in r²SCAN+rVV10 narrows the host's gap by 0.27 eV (15%).", "The host was relaxed with its symmetry kept. On a coarser k-mesh that both codes took, VASP's gap with the supercell's PAW files differs from our DFT code's in HSE06 by −0.140 eV (−6.0%), and in DD-RSH-CAM by −0.109 eV (−3.9%). The conduction-band bottom is set by our DFT code's gap, so depths below it from VASP's cells would change by as much against VASP's own.", "DD-RSH-CAM's share of exact exchange comes from the electronic permittivity in r²SCAN, and wasn't made self-consistent. Fitted to the screening in the random-phase approximation on r²SCAN's bands, its inverse range is 1.19 Å⁻¹.", "The search can still miss a lower structure. In 91 settled defects of a random sample, twelve further random starting structures at each charge that they held lowered the least energy at some Fermi level by over 0.1 eV in 11, in r²SCAN's first supercell. The median of those falls was 0.4 eV (17% of the gap), and the largest 1.9 eV. Counting unstable charges too, 27 of 424 states fell by over 0.1 eV. This record's values include no such further random structures.", "To scale any error here, 0.1 eV is 4.3% of this crystal's gap in HSE06. The tests and other runs of ours that the methods' notes cite mostly used earlier builds of the programs."], "on r²SCAN+rVV10": ["Aligned by the mean electrostatic potential, HSE06's valence-band top lies 0.28 eV below r²SCAN+rVV10's, and its conduction-band bottom 0.21 eV above r²SCAN+rVV10's, whose gap is 1.84 eV with the supercell's settings. Unless it is said below, a deep level stays put while those edges move, so its depth changes by that edge's shift.", "With r²SCAN+rVV10, VASP also relaxed the states that are stable or nearly so in a larger supercell, of 128 atoms whose images lie 17.2 Å apart, and corrected them likewise. That changed their energies by −0.05 eV at +1, +0.08 eV at 0, +0.06 eV at −1 and −0.04 eV at −2. The results include those changes, while the structures and the relaxation that follows a capture are the first cell's. Any other charge takes the change of the nearest one that was repeated. Counting from the valence-band top, the first cell alone gave (+1/0) at 0.11 eV; (0/−1) at 0.92 eV; (−1/−2) at 1.72 eV. A still larger cell might move (+1/0) and (−1/−2) by up to as much again, either way.", "At a charge of 0, with two unpaired electrons and 46% of the atoms' spin on one Pd, it has 4 Te at 2.63 to 2.68 Å, where Zn had 4 Te at 2.63 Å. At a charge of −1, with one unpaired electron and 55% of the atoms' spin on one Pd, it has 4 Te at 2.64 Å, where Zn had 4 Te at 2.63 Å. At a charge of +1, with three unpaired electrons and 38% of the atoms' spin on one Pd, it has 4 Te at 2.66 Å, where Zn had 4 Te at 2.63 Å. At a charge of −2, it has 4 Te at 2.60 to 2.63 Å, where Zn had 4 Te at 2.63 Å.", "At a charge of 0 the defect can capture an electron from the conduction-band bottom, which frees 1.42 eV. The atoms then move, by 3.4 amu^½ Å in mass-weighted distance, and give 0.18 eV to phonons, so the emission peaks at 1.23 eV. Of that relaxation, 0.05 eV is the correction for the cell's size, mostly for the ions' polarisation beyond it. The motion and its forces are only those within the cell. By the forces that set off that motion, the phonons' mean energy is 16 meV, and so the Huang–Rhys factor is 12. That makes the band 0.13 eV wide at half its height in the cold, and 0.23 eV at 300 K. The two states' parabolas cross 2.1 eV up, which is the classical barrier to capture without light. Any error in HSE06's gap passes into these energies. Stiff modes rule the phonons' mean energy, so the Huang–Rhys factor is a lower bound. This isn't the light of a transition within Pd's own d or f shells, which wasn't calculated. In our tests of an earlier version of this method in GaN, emission peaks were 0.15 to 0.9 eV too low, or 4 to 26% of its gap.", "Where Pd has a partly filled d or f shell, its levels are less sure, since r²SCAN misplaces such a shell. The spin isn't settled, since in the first supercell, with one unpaired electron the charge of +1 lies only about 0.08 eV higher than with three; and with no unpaired electrons the charge of 0 lies only about 0.11 eV higher than with two.", "With the Fermi level less than 0.34 eV below the conduction-band bottom its energy is below zero, so it would form until it had pushed the Fermi level back.", "At a charge of +2, where it isn't stable, the last carriers may be the band's own, which only so small a cell holds near the defect. The level (+1/0) lies inside r²SCAN's own valence band, and would leave the gap if it moved with that edge to HSE06's.", "The chemical potentials rest on energies at 0 K in r²SCAN+rVV10, by our DFT code, of the elements, the host and any competing phases, each relaxed within its symmetry and searched for lower magnetic states in small cells. Those phases were picked from lists of known and predicted crystals by earlier calculations and learned potentials' estimates, so one may have been missed. Unmeasured cells that seem to be only the host with a little of the guest weren't counted."], "on HSE06": ["Our DFT code then relaxed the perfect cell and seven of the defect's structures in HSE06, on the same lattice but without dispersion forces. The perfect cell's atoms hardly moved. The valence-band top is the perfect cell's highest level, moved by HSE06's step from its k-point to the true top, and the gap of 2.3 eV is HSE06's by our DFT code.", "At each structure's end our DFT code searched for a lower electronic state, with the net spin free. The atoms were held in that search, so it can miss a state that is lower only once they have moved. For the states that count it found none more than 0.03 eV lower.", "With r²SCAN+rVV10, VASP also relaxed the states that are stable or nearly so in a larger supercell, of 128 atoms whose images lie 17.2 Å apart, and corrected them likewise. That changed their energies by −0.05 eV at +1, +0.08 eV at 0, +0.06 eV at −1 and −0.04 eV at −2. HSE06 wasn't run in that cell, and its energies at those charges are given the same changes. A still larger cell might move a level by up to as much again, either way. Any other charge takes the change of the nearest one that was repeated.", "Counting from the valence-band top, the study from r²SCAN+rVV10's energies, in the same gap, has (+1/0) at 0.24 eV; (0/−1) at 0.91 eV; (−1/−2) at 1.61 eV.", "At a charge of 0, with two unpaired electrons and 38% of the atoms' spin on one Pd, it has 4 Te at 2.61 to 2.65 Å, where Zn had 4 Te at 2.63 Å. At a charge of +1, with three unpaired electrons and 30% of the atoms' spin on one Pd, it has 4 Te at 2.62 Å, where Zn had 4 Te at 2.63 Å. At a charge of −1, with one unpaired electron and 51% of the atoms' spin on one Pd, it has 4 Te at 2.61 to 2.64 Å, where Zn had 4 Te at 2.63 Å. At a charge of −2, it has 4 Te at 2.57 to 2.60 Å, where Zn had 4 Te at 2.63 Å.", "The defect's own relaxation in HSE06 gained 0.03 eV at +2, 0.01 eV at +1, 0.01 eV at 0, 0.00 eV at −1 and 0.01 eV at −2.", "Of that relaxation, 0.05 eV is the correction for the cell's size, mostly for the ions' polarisation beyond it. The motion and its forces are only those within the cell. By the forces that set off that motion, the phonons' mean energy is 17 meV, and so the Huang–Rhys factor is 11. That makes the band 0.14 eV wide at half its height in the cold, and 0.24 eV at 300 K. The two states' parabolas cross 2.4 eV up, which is the classical barrier to capture without light. Any error in HSE06's gap passes into these energies. Stiff modes rule the phonons' mean energy, so the Huang–Rhys factor is a lower bound. This isn't the light of a transition within Pd's own d or f shells, which wasn't calculated. This hybrid's light, as it's calculated here, wasn't checked against measurement.", "Where Pd has a partly filled d or f shell, its levels are less sure, since its starting structures and spins come from semilocal functionals, and a hybrid too can misplace such a shell.", "These further numbers aren't settled. Another state at a charge of +1 isn't counted, since a carrier has a wide orbital, which in so small a cell gains too much by exchange with itself. If it is counted, then by HSE06's own states, at +2, +1, 0, −1 and −2, (+1/0) lies 0.16 eV above the valence-band top. The energy of so spread a hole depends on the cell. At its one k-point, the perfect crystal's highest filled level lies 0.12 eV below the valence-band top, and the hole gains up to 0.09 eV by exchange with itself.", "The level (+1/0) lies so near the valence-band top that the charge +1 may not be stable.", "The search can miss holes that are trapped on separate anions, and the hybrid was given a further start for them only where its notes say so, on one choice of atoms. So a state with several holes may lie lower than any here, by some tenths of an eV or more, which would move or add levels on the valence band's side."], "on DD-RSH-CAM": ["Our DFT code then relaxed the perfect cell and seven of the defect's structures in DD-RSH-CAM, on the same lattice but without dispersion forces. The perfect cell's atoms hardly moved. The valence-band top is the perfect cell's highest level, moved by DD-RSH-CAM's step from its k-point to the true top, and the gap of 2.8 eV is DD-RSH-CAM's by our DFT code. DD-RSH-CAM's share of exact exchange falls from 100% at short range to 13% at long range, which is the inverse of the crystal's electronic permittivity, and is half way between at 0.4 Å.", "At each structure's end our DFT code searched for a lower electronic state, with the net spin free. The atoms were held in that search, so it can miss a state that is lower only once they have moved. For the states that count it found none more than 0.03 eV lower.", "With r²SCAN+rVV10, VASP also relaxed the states that are stable or nearly so in a larger supercell, of 128 atoms whose images lie 17.2 Å apart, and corrected them likewise. That changed their energies by −0.05 eV at +1, +0.08 eV at 0, +0.06 eV at −1 and −0.04 eV at −2. DD-RSH-CAM wasn't run in that cell, and its energies at those charges are given the same changes. A still larger cell might move a level by up to as much again, either way. Any other charge takes the change of the nearest one that was repeated.", "Counting from the valence-band top, the study from r²SCAN+rVV10's energies, in HSE06's gap of 2.3 eV, has (+1/0) at 0.24 eV; (0/−1) at 0.91 eV; (−1/−2) at 1.61 eV. That puts (+1/0) 2.08 eV, (0/−1) 1.42 eV and (−1/−2) 0.71 eV below HSE06's conduction-band bottom.", "At a charge of 0, with two unpaired electrons and 42% of the atoms' spin on one Pd, it has 4 Te at 2.61 to 2.64 Å, where Zn had 4 Te at 2.63 Å. At a charge of +1, with three unpaired electrons and 31% of the atoms' spin on one Pd, it has 4 Te at 2.61 Å, where Zn had 4 Te at 2.63 Å. At a charge of −1, with one unpaired electron and 61% of the atoms' spin on one Pd, it has 4 Te at 2.62 to 2.65 Å, where Zn had 4 Te at 2.63 Å. At a charge of −2, it has 4 Te at 2.57 to 2.61 Å, where Zn had 4 Te at 2.63 Å.", "The defect's own relaxation in DD-RSH-CAM gained 0.08 eV at +2, 0.02 eV at +1, 0.02 eV at 0, 0.01 eV at −1 and 0.02 eV at −2.", "Of that relaxation, 0.05 eV is the correction for the cell's size, mostly for the ions' polarisation beyond it. The motion and its forces are only those within the cell. By the forces that set off that motion, the phonons' mean energy is 18 meV, and so the Huang–Rhys factor is 11. That makes the band 0.14 eV wide at half its height in the cold, and 0.25 eV at 300 K. The two states' parabolas cross 3.5 eV up, which is the classical barrier to capture without light. Any error in DD-RSH-CAM's gap passes into these energies. Stiff modes rule the phonons' mean energy, so the Huang–Rhys factor is a lower bound. This isn't the light of a transition within Pd's own d or f shells, which wasn't calculated. This hybrid's light, as it's calculated here, wasn't checked against measurement.", "Where Pd has a partly filled d or f shell, its levels are less sure, since its starting structures and spins come from semilocal functionals, and a hybrid too can misplace such a shell.", "These further numbers aren't settled. Another state at a charge of +1 isn't counted, since a carrier has a wide orbital, which in so small a cell gains too much by exchange with itself. If it is counted, then by DD-RSH-CAM's own states, at +2, +1, 0, −1 and −2, (+1/0) lies 0.24 eV above the valence-band top. The energy of so spread a hole depends on the cell. At its one k-point, the perfect crystal's highest filled level lies 0.11 eV below the valence-band top, and the hole gains up to 0.20 eV by exchange with itself.", "The search can miss holes that are trapped on separate anions, and the hybrid was given a further start for them only where its notes say so, on one choice of atoms. So a state with several holes may lie lower than any here, by some tenths of an eV or more, which would move or add levels on the valence band's side."]}, "run_times": ["HSE06 single point, with a search for lower states, in our DFT code, 2 runs (54 atoms): 549 to 599 s each on 8 vCPUs (AMD EPYC, Intel Xeon).", "HSE06 relaxation, with a search for lower states, in our DFT code, 9 runs (54 atoms): 258 to 4,459 s each on 8 vCPUs (AMD EPYC, Intel Xeon).", "HSE06 band edges of the host in our DFT code (2 atoms): 20 s on 16 vCPUs (AMD EPYC).", "DD-RSH-CAM single point, with a search for lower states, in our DFT code, 2 runs (54 atoms): 678 to 989 s each on 8 vCPUs (AMD EPYC, Intel Xeon).", "DD-RSH-CAM relaxation, with a search for lower states, in our DFT code, 9 runs (54 atoms): 323 to 8,574 s each on 8 vCPUs (AMD EPYC, Intel Xeon).", "DD-RSH-CAM band edges of the host in our DFT code (2 atoms): 23 s on 16 vCPUs (AMD EPYC).", "HSE06 single point of a reference in our DFT code, 2 runs (1 to 2 atoms): 12 to 20 s each on 8 vCPUs (AMD EPYC).", "r²SCAN+rVV10 single point, with a search for lower states, in our DFT code, 5 runs (54 atoms): 43 to 141 s each on 8 vCPUs (AMD EPYC).", "r²SCAN+rVV10 single point of a reference in our DFT code, 2 runs (1 to 2 atoms): 4 s each on 8 vCPUs (AMD EPYC, Intel Xeon).", "G₀W₀ of the host in our DFT code (2 atoms): 16 s on 16 vCPUs (Intel Xeon).", "G₀W₀ of a doped supercell in our DFT code (54 atoms): 211 s on 16 vCPUs (AMD EPYC)."]}